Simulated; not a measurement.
{"formula": "Mn5Ga", "space_group": "Cmmm", "property": "relaxed structure and formation energy", "method": {"name": "r²SCAN", "program": "dft", "known_error": "On magnetic metals in our tests, it missed measured formation enthalpies by 0.08 eV per atom and volumes by 2% on average. Its competing phases and elements may have used one too. Put on one zero, their energies agreed within 0.13 meV per atom in nine of ten, but about one magnetic run in fifty ended in another state."}, "notes": ["A learned potential took the relaxation's first steps, and DFT finished it. No distortion of lower symmetry was looked for, except any that an order of spins or orbitals brings, so the crystal may be unstable against one.", "The hull is built from a list of measured and predicted phases of these elements, in the same method. Most of those were relaxed by a learned potential and then loosely by DFT, which in a few left the potential's cell as it was.", "In our tests the cohesive energies of 22 transition metals missed by 0.4 eV per atom on average, and a compound carries its elements' errors in proportion.", "The states at the Fermi level are averaged over about 0.1 eV.", "A label such as Mn1 counts that element's sites, in the structure's order.", "The formation energy is relative to antiferromagnetic δ-Mn (lower in r²SCAN than its usual form) and α-Ga.", "Our list of phases has no other structure of this formula, so none was compared.", "r²SCAN can give a metal moments that are too large, or that the real one lacks, and can choose the wrong order.", "r²SCAN's large moments on Mn made several metals' volumes over 5% too large in our tests."], "structure": {"cell": {"a": 4.068, "b": 10.612, "c": 4.07}, "sites": [["Mn", "2a", 0, 0, 0], ["Mn", "4i", 0, 0.3345, 0], ["Mn", "4j", 0, 0.1685, 0.5], ["Ga", "2c", 0.5, 0, 0.5]], "relaxed_in": "r²SCAN", "before_relaxation": {"source": "a calculated one from the Alexandria database", "space_group": "Cmmm", "cell": {"a": 3.87, "b": 9.328, "c": 3.859}, "sites": [["Mn", "2a", 0, 0, 0], ["Mn", "4i", 0, 0.3214, 0], ["Mn", "4j", 0, 0.1777, 0.5], ["Ga", "2c", 0.5, 0, 0.5]]}}, "values": {"formation_energy_eV_per_atom": -0.099, "energy_above_hull_meV_per_atom": 16, "cohesive_energy_eV_per_atom": 3.26, "band_gap_eV": 0.0, "states_at_fermi_level_per_eV_per_atom": 0.51, "unenhanced_sommerfeld_coefficient_mJ_per_K2_per_mol_of_atoms": 1.2, "density_g_per_cm3": 6.51, "volume_Å3_per_atom": 14.64, "magnetic_order": "antiferromagnetic", "kind_of_order_is_decided_in_this_method": true, "net_moment_μB_per_formula_unit": 0.0, "dimensions_of_bonding": 3, "is_polar": false, "nearest_neighbours_Å": {"Mn–Mn": 2.67, "Mn–Ga": 2.69}, "neighbours": {"Mn1": "8 Mn (4 at 2.69 and 4 at 2.71 Å) and 4 Ga at 2.88 Å [cuboctahedron]", "Mn2": "10 Mn (4 at 2.69, 2 at 2.71 and 4 at 2.88 Å) and 2 Ga at 2.69 Å [cuboctahedron]", "Mn3": "10 Mn at 2.67 to 2.88 Å and 2 Ga at 2.71 Å [cuboctahedron]", "Ga": "12 Mn (4 at 2.69, 4 at 2.71 and 4 at 2.88 Å) [cuboctahedron]"}, "lowest_mixture_of_other_formulas": [{"formula": "Mn3Ga", "space_group": "I4/mmm", "share_of_atoms": 0.667, "formation_energy_eV_per_atom": -0.172, "structure_is_from": "the Materials Project"}, {"formula": "Mn", "share_of_atoms": 0.333}], "energy_above_that_mixture_meV_per_atom": 16}, "run_times": {"relaxation_and_ground_state": ["r²SCAN single point, 39 runs (spin-polarised): from 8 s (6 atoms, 120 k-points) to 48 s (6 atoms, 540 k-points, light settings) on 4 vCPUs, summing to 12 min.", "r²SCAN single point, 2 runs (12 atoms, spin-polarised): 6 s (288 k-points, light settings) and 9 s (486 k-points) on 16 vCPUs (AMD EPYC).", "r²SCAN relaxation, 5 runs (6 atoms, spin-polarised): from 21 s (480 k-points, 6 steps) to 78 s (480 k-points, 8 steps) on 4 vCPUs, summing to 3.7 min.", "r²SCAN relaxation, 3 runs (spin-polarised): from 7 s (6 atoms, 480 k-points, 6 steps) to 35 s (12 atoms, 245 k-points, 8 steps) on 16 vCPUs, summing to 76 s.", "r²SCAN relaxation (12 atoms, 240 k-points, spin-polarised, 6 steps): 4 s on one H100 GPU.", "r²SCAN single point (6 atoms, 600 k-points, spin-polarised, light settings): 2.9 min on 4 vCPUs (AMD EPYC 9R45).", "r²SCAN single point with band energies (12 atoms, 486 k-points, bands at 240 k-points, spin-polarised): 52 s on 4 vCPUs (AMD EPYC).", "Together these used 1.7 vCPU-hours and 4 s of an H100."]}}